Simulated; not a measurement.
{"formula": "Cs4ZnO3", "space_group": "P2_1/c", "property": "orbital make-up of the electronic states", "method": {"name": "r²SCAN+rVV10, with Löwdin's projections of the states", "program": "our DFT code", "known_error": "In our tests on 61 crystals, our DFT code and VASP agreed within 0.05 eV on a centre and 1 point on a share nine times in ten, but another choice of orbitals often changes a share by 10 to 60% of itself, and typically moves a centre by 0.1 eV, or by 0.3 for an early metal's d and 0.7 for a metal's p."}, "notes": ["Our DFT code projects the states on free atoms' orbitals, made orthogonal by Löwdin's method, and our own script averages over energy, so counts and shares are approximate.", "A shell's centre is the mean energy of the middle 80% of its filled states, over all its element's atoms, and its marks are the means around their 10% and 90% points. Its count includes its share of the bonds, so a formally empty shell has one too.", "What a shell has below the lowest energy that is counted, as in the 2s bands of N, O and F, is left out, so its count can be short.", "In our tests against measurement (in arXiv:1505.05245 and arXiv:2007.11150), r²SCAN put the d states of Zn and Cd 1.6 to 3.2 eV too high.", "Energies are from the valence-band top, and states are counted down to −12 eV, or −17 for Cs 5p and Zn 3d. A shell may have gaps between its marks, so its centre is a mean and needn't be a level. Weight in a distant band can pull a mark far out, and the centre too.", "The shares of the highest filled and the lowest empty state are means over any states that are degenerate with them. Those within 0.3 eV can differ, since a flatter band nearby can outweigh that state.", "The empty d shell of Cs isn't projected on, so the other atoms' shares take in part of that weight.", "These states are calculated without spin–orbit coupling, which would split Cs 5p.", "The remaining notes are on the crystal's structure and ground state.", "The gap of an oxide of Zn, Cd, In or tetravalent Sn in r²SCAN+rVV10 is often half the real one."], "caution": "Some of these results are doubtful; see the notes after them.", "values": {"filled_shells": {"Cs 5p": {"electrons_per_atom": 5.9, "centre_eV": -8.42, "lower_mark_eV": -9.3, "upper_mark_eV": -7.7}, "Zn 3d": {"electrons_per_atom": 9.9, "centre_eV": -5.03, "lower_mark_eV": -5.2, "upper_mark_eV": -3.6}, "O 2p": {"electrons_per_atom": 5.4, "centre_eV": -1.02, "lower_mark_eV": -3.4, "upper_mark_eV": -0.1}}, "shares_within_0.3_eV_of_the_valence_band_top_percent": {"O 2p": 82, "Zn 3d": 10, "the rest": 8}, "shares_within_0.3_eV_of_the_conduction_band_bottom_percent": {"O 2p": 5, "Zn 3d": 1, "the rest": 95}, "shares_of_the_highest_filled_state_percent": {"O 2p": 83, "Zn 3d": 10, "the rest": 8}, "shares_of_the_lowest_empty_state_percent": {"O 2p": 3, "Zn 3d": 1, "the rest": 97}}, "structure": {"cell": {"a": 7.057, "b": 18.32, "c": 6.971, "beta": 114.91}, "sites": [["Cs", "4e", 0.153, 0.0756, 0.1557], ["Cs", "4e", 0.2067, 0.6976, 0.1745], ["Cs", "4e", 0.2979, 0.5008, 0.2047], ["Cs", "4e", 0.3258, 0.196, 0.7881], ["Zn", "4e", 0.2857, 0.6163, 0.7865], ["O", "4e", 0.035, 0.5933, 0.8096], ["O", "4e", 0.3086, 0.6004, 0.5286], ["O", "4e", 0.4905, 0.161, 0.4825]], "relaxed_in": "r²SCAN+rVV10", "starting_structure": "a calculated one from the Materials Project"}, "ground_state": {"method": "r²SCAN+rVV10", "program": "our DFT code", "energy_above_hull_meV_per_atom": 0, "magnetic_order": "none"}, "notes_on_the_results": {"notes": ["The highest energy at which Cs 5p holds most of the states is −7.45 eV, and the next band begins 2.25 eV above that.", "The rest of the states lies in shells that aren't named, such as most elements' outer s, or in no orbital, as between the atoms. At the conduction-band bottom it is so large that the named shells are a poor description. Most metals' empty p shells aren't projected on, so their neighbours' counts and shares take in part of that weight."]}, "run_times": {"this_property": ["Our DFT code, r²SCAN+rVV10 single point with density of states (32 atoms, 48 k-points, 243-point k-mesh for the density of states): 2.6 min on 16 vCPUs (AMD EPYC)."]}}